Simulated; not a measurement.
{"formula": "CsSrAs", "space_group": "Pnma", "property": "effective masses", "method": {"name": "r²SCAN+rVV10 without spin–orbit coupling or phonons, as the bare bands' conductivity masses, averaged over each edge's carriers at 300 K", "program": "The DFT code and BoltzTraP2 26.3.1", "known_error": "We have no test on bands as narrow as its holes', whose masses depend strongly on the functional, and whose real carriers often hop as small polarons, while in our tests the electrons' masses of 12 semiconductors were 8% off HSE06's."}, "notes": ["A carrier's mass is the harmonic mean over directions.", "The distance to the next band is the least at one k-point, among the states within 0.1 eV of the edge.", "Coordinates of k are in the reciprocal axes of the conventional cell.", "The remaining notes are on the crystal's structure and ground state.", "The gap in r²SCAN+rVV10 is typically 20 to 30% too narrow, by our tests."], "structure": {"cell": {"a": 9.372, "b": 5.366, "c": 8.788}, "sites": [["Cs", "4c", 0.0082, 0.25, 0.156], ["Sr", "4c", 0.1472, 0.25, 0.5798], ["As", "4c", 0.3138, 0.25, 0.8907]], "relaxed_in": "r²SCAN+rVV10", "starting_structure": "a calculated one from the Alexandria database"}, "values": {"electron_mass_mₑ": 0.53, "electron_masses_by_direction_mₑ": {"along c": 0.42, "along b": 0.53, "along a": 0.71}, "electron_density_of_states_mass_mₑ": 0.55, "effective_density_of_conduction_states_at_300_K_per_cm3": 1e+19, "conduction_bottom_at": "Γ", "distance_to_the_next_conduction_band_eV": 0.13, "hole_mass_mₑ": 3.6, "hole_masses_by_direction_mₑ": {"along b": 2.4, "along a": 4.0, "along c": 5.7}, "hole_density_of_states_mass_mₑ": 8.4, "effective_density_of_valence_states_at_300_K_per_cm3": 6.1e+20, "valence_top_at": "zone-boundary point k = (0, 0.5, 0)", "distance_to_the_next_valence_band_eV": 0.0}, "ground_state": {"method": "r²SCAN+rVV10", "program": "dft", "energy_above_hull_meV_per_atom": 10, "magnetic_order": "none"}, "notes_on_the_results": {"notes": ["The remaining notes are on the crystal's structure and ground state.", "The crystal lies 10 meV per atom above another structure of this formula, one from OQMD in space group P4/nmm."]}, "run_times": {"this_property": ["r²SCAN+rVV10 single point with band energies, 6 runs (12 atoms, 24 k-points): from 6 s (bands at 35 k-points) to 32 s (bands at 320 k-points) on 16 vCPUs (Intel Xeon), summing to 2.1 min.", "r²SCAN+rVV10 single point with band energies (12 atoms, 24 k-points, bands at 1 k-point): 13 s on 4 vCPUs (Intel Xeon).", "BoltzTraP2, band interpolation and Boltzmann transport (12 atoms, 11 bands, 556 irreducible k-points): 16 s on 4 vCPUs (AMD EPYC).", "Together these used 36 vCPU-minutes."]}}